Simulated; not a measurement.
{"formula": "NiIr5", "space_group": "Pmmn", "property": "relaxed structure and formation energy", "method": {"name": "r²SCAN", "program": "our DFT code", "known_error": "On magnetic metals in our tests, it missed measured formation enthalpies by 0.08 eV per atom and volumes by 2% on average. Its competing phases and elements may have used one too. Put on one zero, their energies agreed within 0.13 meV per atom in nine of ten, but about one magnetic run in fifty ended in another state."}, "notes": ["A learned potential took the relaxation's first steps, and DFT finished it. No distortion of lower symmetry was looked for, except any that an order of spins or orbitals brings, so the crystal may be unstable against one.", "The values with spin–orbit coupling rest on a further run, with no atom moved and the spins started along c. All the others leave it out. In our tests on six compounds, our DFT code and VASP differed by 0.01 eV per atom on average in the coupling's effect on the formation energy.", "The hull is built from a list of measured and predicted phases of these elements, in the same method. Most of those were relaxed by a learned potential and then loosely by DFT, which in a few left the potential's cell as it was.", "In our tests the cohesive energies of 22 transition metals missed by 0.4 eV per atom on average, and a compound carries its elements' errors in proportion.", "The states at the Fermi level are averaged over about 0.1 eV.", "A label such as Ir1 counts that element's sites, in the structure's order.", "The formation energy is relative to ferromagnetic fcc Ni and fcc Ir.", "Our list of phases has no other structure of this formula, so none was compared."], "caution": "Some of these results are doubtful; see the notes after them.", "structure": {"origin_choice": 2, "cell": {"a": 3.79, "b": 8.051, "c": 5.383}, "sites": [["Ni", "2a", 0.25, 0.25, 0.1274], ["Ir", "2a", 0.25, 0.25, 0.622], ["Ir", "4e", 0.25, 0.5814, 0.6261], ["Ir", "4e", 0.25, 0.5849, 0.1213]], "relaxed_in": "r²SCAN", "before_relaxation": {"source": "a calculated one from the Alexandria database", "space_group": "Pmmn", "origin_choice": 2, "cell": {"a": 3.816, "b": 8.136, "c": 5.431}, "sites": [["Ni", "2a", 0.25, 0.25, 0.1276], ["Ir", "2a", 0.25, 0.25, 0.622], ["Ir", "4e", 0.25, 0.5815, 0.6262], ["Ir", "4e", 0.25, 0.5854, 0.1213]]}}, "values": {"formation_energy_eV_per_atom": 0.031, "energy_above_hull_meV_per_atom": 38, "cohesive_energy_eV_per_atom": 6.68, "band_gap_eV": 0.0, "states_at_fermi_level_per_eV_per_atom": 1.17, "unenhanced_sommerfeld_coefficient_mJ_per_K2_per_mol_of_atoms": 2.76, "density_g_per_cm3": 20.62, "volume_Å3_per_atom": 13.69, "magnetic_order": "antiferromagnetic", "kind_of_order_is_decided_in_this_method": false, "net_moment_μB_per_formula_unit": 0.0, "formation_energy_with_spin_orbit_eV_per_atom": 0.02, "band_gap_with_spin_orbit_eV": 0.0, "states_at_fermi_level_with_spin_orbit_per_eV_per_atom": 1.19, "dimensions_of_bonding": 3, "is_polar": false, "nearest_neighbours_Å": {"Ir–Ir": 2.66, "Ni–Ir": 2.66}, "neighbours": {"Ni": "12 Ir at 2.66 to 2.72 Å [cuboctahedron]", "Ir1": "2 Ni at 2.66 and 2.72 Å and 10 Ir (2 at 2.67, 4 at 2.69 and 4 at 2.70 Å) [cuboctahedron]", "Ir2": "10 Ir (4 at 2.67, 4 at 2.69 and 2 at 2.72 Å) and 2 Ni at 2.68 Å [cuboctahedron]", "Ir3": "9 Ir at 2.66 to 2.72 Å and 3 Ni (2 at 2.67 and 1 at 2.70 Å) [cuboctahedron]"}, "shortest_distances_of_other_pairs_Å": {"Ni–Ni": 3.79}, "lowest_mixture_of_other_formulas": [{"formula": "Ir", "share_of_atoms": 0.667}, {"formula": "NiIr", "space_group": "I4_1/amd", "share_of_atoms": 0.333, "formation_energy_eV_per_atom": -0.021, "structure_is_from": "Alexandria"}], "energy_above_that_mixture_meV_per_atom": 38}, "notes_on_the_results": {"notes": ["The relaxed crystal is itself among the listed phases, one from Alexandria.", "The magnetic order is undecided, since the lowest states are too close to rank with confidence. DFT often gives a metal weak moments that the real one lacks, so this one's may not be real."]}, "run_times": {"relaxation_and_ground_state": ["The learned potential PET-OMat, first guess at the structure, which DFT may not use (12 atoms): 10 s on 4 vCPUs (Intel Xeon).", "Our DFT code, r²SCAN single point, 22 runs: from 12 s (12 atoms, 48 k-points, spin-polarised) to 2.6 min (12 atoms, 288 k-points, spin-polarised, light settings) on 4 vCPUs, summing to 20 min.", "Our DFT code, r²SCAN single point, 8 runs (spin-polarised): from 20 s (12 atoms, 528 k-points) to 2.5 min (24 atoms, 144 k-points, light settings) on 16 vCPUs, summing to 9.0 min.", "Our DFT code, r²SCAN relaxation, 2 runs (12 atoms, 5 steps): 50 s (240 k-points) and 2.2 min (528 k-points) on 4 vCPUs.", "Our DFT code, r²SCAN relaxation (12 atoms, 528 k-points, spin-polarised, 4 steps): 4 s on one H100 GPU.", "Our DFT code, r²SCAN single point with band energies (24 atoms, 336 k-points, bands at 144 k-points, spin-polarised): 91 s on 16 vCPUs (AMD EPYC).", "Our DFT code, r²SCAN single point with density of states (24 atoms, 72 k-points, 576-point k-mesh for the density of states, spin-polarised): 38 s on 16 vCPUs (AMD EPYC).", "Our DFT code, r²SCAN+SOC single point with density of states (24 atoms, 72 k-points, 576-point k-mesh for the density of states): 56 s on one H100 GPU.", "Together these used 4.6 vCPU-hours and 61 s of an H100."]}}